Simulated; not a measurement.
{"formula": "C3H4KN9O3", "space_group": "P-1", "property": "orbital make-up of the electronic states", "method": {"name": "r²SCAN+rVV10, with Löwdin's projections of the states", "program": "our DFT code", "known_error": "In our tests on 61 crystals, our DFT code and VASP agreed within 0.05 eV on a centre and 1 point on a share nine times in ten, but another choice of orbitals often changes a share by 10 to 60% of itself, and typically moves a centre by 0.1 eV, or by 0.3 for an early metal's d and 0.7 for a metal's p."}, "notes": ["Our DFT code projects the states on free atoms' orbitals, made orthogonal by Löwdin's method, and our own script averages over energy, so counts and shares are approximate.", "A shell's centre is the mean energy of the middle 80% of its filled states, over all its element's atoms, and its marks are the means around their 10% and 90% points. Its count includes its share of the bonds, so a formally empty shell has one too.", "Energies are from the valence-band top, and states are counted down to −12 eV, or −17 for K 3p. A shell may have gaps between its marks, so its centre is a mean and needn't be a level. Weight in a distant band can pull a mark far out, and the centre too.", "The shares of the highest filled and the lowest empty state are means over any states that are degenerate with them. Those within 0.3 eV can differ, since a flatter band nearby can outweigh that state.", "The rest of the states lies in shells that aren't named, such as most elements' outer s, or in no orbital, as between the atoms. Most metals' empty p shells aren't projected on, so their neighbours' counts and shares take in part of that weight.", "The remaining notes are on the crystal's structure and ground state.", "The gap in r²SCAN+rVV10 is typically 20 to 30% too narrow, by our tests."], "caution": "Some of these results are doubtful; see the notes after them.", "values": {"filled_shells": {"K 3p": {"electrons_per_atom": 6.0, "centre_eV": -10.52, "lower_mark_eV": -10.7, "upper_mark_eV": -10.3}, "C 2p": {"electrons_per_atom": 2.4, "centre_eV": -5.2, "lower_mark_eV": -10.0, "upper_mark_eV": -0.7}, "O 2p": {"electrons_per_atom": 4.6, "centre_eV": -3.0, "lower_mark_eV": -7.7, "upper_mark_eV": -0.5}, "N 2p": {"electrons_per_atom": 3.0, "centre_eV": -3.86, "lower_mark_eV": -9.3, "upper_mark_eV": -0.3}, "H 1s": {"electrons_per_atom": 0.5, "centre_eV": -5.3, "lower_mark_eV": -8.2, "upper_mark_eV": -2.3}}, "shares_within_0.3_eV_of_the_valence_band_top_percent": {"N 2p": 67, "C 2p": 12, "O 2p": 10, "H 1s": 1, "the rest": 11}, "shares_within_0.3_eV_of_the_conduction_band_bottom_percent": {"N 2p": 47, "O 2p": 47, "C 2p": 3, "H 1s": 1, "the rest": 3}, "shares_of_the_highest_filled_state_percent": {"N 2p": 69, "C 2p": 14, "O 2p": 4, "H 1s": 1, "the rest": 13}, "shares_of_the_lowest_empty_state_percent": {"N 2p": 48, "O 2p": 46, "C 2p": 2, "H 1s": 1, "the rest": 2}}, "structure": {"cell": {"a": 7.405, "b": 7.205, "c": 17.716, "alpha": 85.75, "beta": 77.7, "gamma": 70.96}, "sites": [["K", "2i", 0.1589, 0.2187, 0.4961], ["K", "2i", 0.3198, 0.8866, 0.078], ["C", "2i", 0.0199, 0.3547, 0.7975], ["C", "2i", 0.1316, 0.1864, 0.7449], ["C", "2i", 0.2098, 0.0158, 0.2852], ["C", "2i", 0.3275, 0.6187, 0.8355], ["C", "2i", 0.3347, 0.5875, 0.6415], ["C", "2i", 0.4792, 0.4249, 0.5934], ["O", "2i", 0.0512, 0.5062, 0.3844], ["O", "2i", 0.1306, 0.8705, 0.9155], ["O", "2i", 0.2845, 0.1997, 0.9779], ["O", "2i", 0.3592, 0.6394, 0.9586], ["O", "2i", 0.4241, 0.1531, 0.312], ["O", "2i", 0.4792, 0.0279, 0.198], ["N", "2i", 0.0028, 0.1006, 0.7181], ["N", "2i", 0.0146, 0.3476, 0.8735], ["N", "2i", 0.0382, 0.034, 0.6465], ["N", "2i", 0.0856, 0.4688, 0.2245], ["N", "2i", 0.0986, 0.0418, 0.356], ["N", "2i", 0.098, 0.4724, 0.1016], ["N", "2i", 0.1502, 0.9281, 0.2369], ["N", "2i", 0.158, 0.3634, 0.1596], ["N", "2i", 0.2535, 0.6978, 0.7745], ["N", "2i", 0.2602, 0.7449, 0.4784], ["N", "2i", 0.2666, 0.717, 0.9088], ["N", "2i", 0.3387, 0.5794, 0.4373], ["N", "2i", 0.3558, 0.5637, 0.7225], ["N", "2i", 0.3836, 0.0702, 0.2633], ["N", "2i", 0.3914, 0.8347, 0.4724], ["N", "2i", 0.4425, 0.2686, 0.5731], ["N", "2i", 0.468, 0.4454, 0.822], ["N", "2i", 0.4849, 0.4109, 0.7489], ["H", "2i", 0.0864, 0.4684, 0.3299], ["H", "2i", 0.1691, 0.5237, 0.3962], ["H", "2i", 0.1868, 0.5935, 0.6394], ["H", "2i", 0.1971, 0.2223, 0.9415], ["H", "2i", 0.2252, 0.071, 0.7757], ["H", "2i", 0.2187, 0.2259, 0.6921], ["H", "2i", 0.2207, 0.3099, 0.0139], ["H", "2i", 0.3538, 0.7283, 0.6222]], "relaxed_in": "r²SCAN+rVV10", "starting_structure": "a measured one from the Crystallography Open Database"}, "ground_state": {"method": "r²SCAN+rVV10", "program": "our DFT code", "energy_above_hull_meV_per_atom": 457, "magnetic_order": "none"}, "notes_on_the_results": {"notes": ["What a shell has below the lowest energy that is counted, as in the 2s bands of N, O and F, is left out, so its count can be short. That limit may run through a band here, so the marks and centres of C 2p may depend on it.", "The highest energy at which K 3p holds most of the states is −10.28 eV, and the next band begins 0.05 eV above that.", "The remaining notes are on the crystal's structure and ground state.", "Its volume ends 7% smaller and its cell's b ends 6% shorter than in the measured structure from which it began."]}, "run_times": {"this_property": ["Our DFT code, r²SCAN+rVV10 single point with density of states (80 atoms, 48 k-points, 256-point k-mesh for the density of states): 10 min on 16 vCPUs (AMD EPYC)."]}}